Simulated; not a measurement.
{"formula": "AgSnF6", "space_group": "P-1", "property": "band gap", "method": {"name": "HSE06, without phonons or spin–orbit coupling, but for the values that name the coupling", "program": "dft", "known_error": "We have no test on such magnets, and in our tests on 44 magnetic insulators of 3d metals HSE06 missed the measured gap by 0.7 eV on average."}, "notes": ["Whether the gap is direct is judged in the zone of the magnetic cell, which is twice as large as the crystal's primitive cell and folds its bands.", "That is with the moments along c, and is only an estimate, since a magnet's band edges may be other states in the two methods.", "The remaining notes are on the crystal's structure and ground state.", "r²SCAN can choose the wrong magnetic order, or give one to a crystal that really has none."], "values": {"band_gap_eV": 2.88, "gap_type": "indirect", "least_direct_gap_eV": 2.97, "band_gap_with_spin_orbit_eV": 2.87, "sizes_of_the_largest_moments_within_atomic_spheres_μB": {"Ag": 0.67}}, "structure": {"cell": {"a": 5.149, "b": 5.177, "c": 5.634, "alpha": 65.56, "beta": 88.91, "gamma": 60.87}, "sites": [["Ag", "1a", 0, 0, 0], ["Sn", "1f", 0.5, 0, 0.5], ["F", "2i", 0.1235, 0.1353, 0.2655], ["F", "2i", 0.2486, 0.1652, 0.7378], ["F", "2i", 0.4369, 0.4367, 0.2791]], "relaxed_in": "r²SCAN", "starting_structure": "a measured one from the Crystallography Open Database"}, "ground_state": {"method": "r²SCAN", "program": "dft", "energy_above_hull_meV_per_atom": 0, "band_gap_eV": 1.01, "band_gap_with_spin_orbit_eV": 0.99, "magnetic_order": "antiferromagnetic"}, "notes_on_the_results": {"notes": ["The gap with spin–orbit coupling is HSE06's, less the 0.01 eV that the coupling takes from the gap in r²SCAN on this structure."]}, "run_times": {"this_property": ["HSE06 single point with band energies (16 atoms, 32 k-points, bands at 2 k-points, spin-polarised): 3.1 min on 16 vCPUs (AMD EPYC)."]}}